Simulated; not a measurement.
{"formula": "AgBiSCl2", "space_group": "Cmcm", "property": "Raman spectrum", "method": {"name": "harmonic modes at Γ, from force constants, Born charges and Raman tensors by perturbation theory in r²SCAN, with Placzek's formula for a powder's areas at 532 nm and 300 K, off resonance", "program": "The DFT code, with our own scripts for the modes, their symmetries and their areas", "known_error": "In our tests on 40 insulators, half of 110 measured Raman lines were met within 1.4%, and nine in ten within 7%; the line of largest area was the one that is measured strongest in 8 of 10 crystals (whose spectra we took from memory), and no efficiency was set against a measured one."}, "notes": ["Strongest means of largest area. Widths aren't calculated, and a narrow line may stand taller.", "Only a few kinds of bond are examined in naming a mode's motion, so it may also stretch others.", "The vibrations are calculated without spin–orbit coupling, which can shift them with such heavy atoms.", "The remaining notes are on the crystal's structure and ground state.", "r²SCAN puts Cu's and Ag's filled d levels too high, so such a compound's gap is typically 1 to 2 eV too narrow, and can close.", "With spin–orbit coupling a gap in r²SCAN is usually too narrow, so it needn't be nearer the real one than the gap without."], "caution": "Some of these results are doubtful; see the notes after them.", "values": {"lines_allowed_by_symmetry": 12, "strongest_line_cm-1": 283, "strongest_line_percent_of_area": 45, "strongest_line_efficiency_1e-9_per_cm_per_sr": 2600, "total_efficiency_1e-9_per_cm_per_sr": 5700, "lines": [{"frequency_cm-1": 32, "symmetry": "B1g", "area_percent_of_strongest": null, "kinetic_energy_and_motion": "Bi 94%"}, {"frequency_cm-1": 67, "symmetry": "Ag", "area_percent_of_strongest": 17, "kinetic_energy_and_motion": "Bi 93%"}, {"frequency_cm-1": 81, "symmetry": "B3g", "area_percent_of_strongest": 16, "kinetic_energy_and_motion": "Bi 73%, Cl 24%"}, {"frequency_cm-1": 123, "symmetry": "B3g", "area_percent_of_strongest": 6, "kinetic_energy_and_motion": "Cl 73%, Bi 24%"}, {"frequency_cm-1": 141, "symmetry": "B1g", "area_percent_of_strongest": 3, "kinetic_energy_and_motion": "Cl 99%"}, {"frequency_cm-1": 142, "symmetry": "B2g", "area_percent_of_strongest": 3, "kinetic_energy_and_motion": "Cl 100%"}, {"frequency_cm-1": 147, "symmetry": "Ag", "area_percent_of_strongest": 5, "kinetic_energy_and_motion": "Cl 96%"}, {"frequency_cm-1": 159, "symmetry": "B3g", "area_percent_of_strongest": "<1", "kinetic_energy_and_motion": "Cl 96%"}, {"frequency_cm-1": 209, "symmetry": "Ag", "area_percent_of_strongest": 52, "kinetic_energy_and_motion": "Cl 99%"}, {"frequency_cm-1": 221, "symmetry": "B1g", "area_percent_of_strongest": 13, "kinetic_energy_and_motion": "S 95%"}, {"frequency_cm-1": 283, "symmetry": "Ag", "area_percent_of_strongest": 100, "kinetic_energy_and_motion": "S 89%"}, {"frequency_cm-1": 286, "symmetry": "B3g", "area_percent_of_strongest": 6, "kinetic_energy_and_motion": "S 93%; stretches Ag–S"}], "optical_modes_by_where_symmetry_allows_them": {"Raman": "4Ag + 3B1g + B2g + 4B3g", "infrared": "5B1u + 5B2u + 3B3u", "neither Raman nor infrared": "2Au"}, "mean_electronic_permittivity": 6.29}, "structure": {"cell": {"a": 4.022, "b": 13.846, "c": 8.741}, "sites": [["Ag", "4a", 0, 0, 0], ["Bi", "4c", 0, 0.2911, 0.25], ["S", "4c", 0, 0.9186, 0.25], ["Cl", "8f", 0, 0.3427, 0.5614]], "relaxed_in": "r²SCAN", "starting_structure": "a measured one from the Crystallography Open Database"}, "ground_state": {"method": "r²SCAN", "program": "dft", "energy_above_hull_meV_per_atom": 0, "magnetic_order": "none"}, "notes_on_the_results": {"notes": ["Its lines under 50 cm⁻¹ aren't counted among the strongest, in the shares or in the efficiencies. They lie close to the laser's own line, and their areas go nearly as the inverse square of an unsure frequency. As calculated, and in percent of the strongest line above 50 cm⁻¹, the area is 94 at 32 cm⁻¹.", "In the vibration at 283 cm⁻¹, with the largest move of an atom taken as 0.1 Å, the first-order changes of length include +0.05 Å for Ag–S (2.46 Å long) and −0.07 Å for Bi–S (2.68 Å long).", "With a least direct gap of only 1.32 eV in r²SCAN, the Raman strengths are rough, and in our test a gap of 1.2 eV gave ZnO the wrong strongest line. They grow fast as a gap narrows, so any error in the gap shows in them, and a laser of 2.33 eV that is near the real gap, or above it, gives other strengths, by resonance.", "The lowest frequency is too near zero to tell whether the crystal would distort, since for such a vibration a real one under 20 cm⁻¹ can't be told from an imaginary one.", "The polar mode at 7 cm⁻¹ is so soft that a small error in the forces would move it far.", "In its harmonic spectrum, by frozen waves, a mode at Γ or on the zone's boundary is too soft, beside the calculation's noise, to be sure of its frequency or that it's real."]}, "run_times": {"this_property": ["r²SCAN DFPT Γ-point phonons, permittivity and Born charges with their ground state (10 atoms, 120 k-points, further k-points of its own for the field's response): 61 s on 16 vCPUs (AMD EPYC).", "r²SCAN DFPT Γ-point phonons with their ground state (10 atoms, 400 k-points): 73 s on 16 vCPUs (AMD EPYC).", "r²SCAN DFPT Raman tensors and χ⁽²⁾ with their ground state (10 atoms, 108 k-points, 500-point k-mesh for the density and further k-points of its own for the field's response): 4.1 min on 16 vCPUs (Intel Xeon).", "Together these used 1.7 vCPU-hours."]}}